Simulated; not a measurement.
{"formula": "Ru6Ga5Sb", "space_group": "Immm", "property": "Mössbauer parameters", "of": {"nucleus": "121Sb"}, "method": {"name": "r²SCAN", "program": "dft", "known_error": "In our tests its isomer shifts missed 16 measured ones by 0.5 mm/s on average, and its quadrupole couplings missed 83 measured ones of various elements, three of them Sb's, by 10% in the median."}, "notes": ["The parameters are for atoms at rest. Velocities are for the γ ray of 37.13 keV. The coupling is eQVzz, for the ground level's tabulated quadrupole moment Q of −543 mb (Stone, IAEA, INDC(NDS)-0833, 2021).", "The isomer shift is against InSb, from the density at the nucleus by a straight line that is fitted to the measured shifts of 16 sites. In our tests that line put InSb itself at +0.47 mm/s, and not at zero. How well it ranks similar crystals hasn't been tested.", "Spin–orbit coupling is left out, which can move the gradients at and beside Sb. In our tests it moved some heavy elements' by next to nothing, and Bi's in Bi₂Se₃ by over half."], "caution": "Some of these results are doubtful; see the notes after them.", "values": {"sites": {"Sb": {"isomer_shift_mm_per_s": 3.91, "quadrupole_coupling_mm_per_s": -0.46, "Vzz_1e21_V_per_m2": 1.06, "asymmetry": 0.57, "Vzz_axis": "along b"}}}, "structure": {"cell": {"a": 4.291, "b": 6.069, "c": 12.883}, "sites": [["Ru", "4g", 0, 0.2464, 0], ["Ru", "8l", 0, 0.2511, 0.3327], ["Ga", "2b", 0, 0.5, 0.5], ["Ga", "4i", 0, 0, 0.167], ["Ga", "4j", 0.5, 0, 0.3291], ["Sb", "2c", 0.5, 0.5, 0]], "relaxed_in": "r²SCAN", "starting_structure": "a calculated one from the Alexandria database"}, "ground_state": {"method": "r²SCAN", "program": "dft", "energy_above_hull_meV_per_atom": 25, "magnetic_order": "none"}, "notes_on_the_results": {"notes": ["At Sb, a coarser mesh of k-points changes the quadrupole coupling by 0.03 mm/s.", "By Löwdin's projections, Sb's valence shell holds 1.27 s and 2.98 p electrons, of which the p orbital along the axis of Vzz holds 0.99 electrons, and the two across it 1.00 each on average. These counts move charge from anions to cations, so they compare only between sites with like neighbours, and to about 0.03 electron. In our tests an imbalance of under 0.2 electron followed the gradient poorly. In a few test crystals an s electron was worth about −19 mm/s of shift, and a p electron +1."]}, "run_times": {"this_property": ["r²SCAN single point with electric field gradients (12 atoms, 1,125 k-points): 19 s on 16 vCPUs (AMD EPYC).", "r²SCAN single point with electric field gradients (12 atoms, 540 k-points): 25 s on 4 vCPUs (AMD EPYC).", "r²SCAN single point (12 atoms, 540 k-points): 43 s on 4 vCPUs (AMD EPYC).", "Together these used 9.6 vCPU-minutes."]}}